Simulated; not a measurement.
{"material": "amorphous La₀.₈Zr₀.₂O₁.₆ on monolayer MoTe₂", "family": "amorphous insulators on monolayer channels", "design": {"channel": "MoTe2", "host": "La", "guest": "Zr", "share": 0.2, "nitrogen": 0}, "what": "one cell of amorphous La₀.₈Zr₀.₂O₁.₆", "formula": "La28Zr7O56", "method": "Quenched from the melt with the learned potential PET-MAD, which also gave the vibrations, and relaxed with its cell in r²SCAN (our DFT code). The gap with vibrations is from one snapshot, so its difference from the gap at rest is noisy. A gap is at Γ. It passes over one filled level for every 20 anions, and up to as many empty ones that are spread over fewer than ten atoms. The optical permittivity is from r²SCAN in VASP.", "check_against_measurements": {"summary": "This method failed its check, against 20 barriers for holes by photoemission on MoS₂ and WS₂ of one or more layers. A change of insulator was 1.31 eV off (root mean square), where 0.5 was allowed and predicting no change gives 1.28. The values were 1.0 eV off, and the worst, one each of TiO₂ and ZnO, 2.5 eV. Three changes of channel on silica were 0.95 eV off, against 0.57. Six conduction edges by internal photoemission were from 0.4 eV too low to 1.4 eV too high. These figures are from before hydrogen was tethered to the anions in the melt. The channel's gap, which the barrier for electrons subtracts, is unchecked, as are the density, the permittivity and the bonds.", "properties": {}}, "caveats": ["By our own rule, a cell is partly crystallised if its cations' strongest Bragg peak is over half a perfect crystal's. Glassy ones have 0.15 to 0.4 of it, and some lie between.", "The hybrid's gaps of these glasses can miss those of real films by about 2 eV either way. Silica's is 9.9 eV against a measured 8.9 (Afanas'ev and Stesmans, 2000)."], "quench_ps": 13.8, "partly_crystallised": true, "density_g_cm3": 6.012, "optical_permittivity_zz": 4.268, "gap_ev": {"r2scan": 3.973, "hse06": 4.969, "dielectric_dependent_pbe0": 5.576, "dielectric_dependent_pbe0_with_vibrations": 5.487}, "cations": {"La": {"anions_around": 6.679, "median_bond_angstrom": 2.461}, "Zr": {"anions_around": 5.714, "median_bond_angstrom": 2.092}}, "largest_force_left_ev_angstrom": 0.046, "structure_from_learned_potential": {"lattice_angstrom": [[11.417, 0.0, 0.0], [0.0, 11.417, 0.0], [0.0, 0.0, 11.417]], "sites_fractional": [["La", 0.5802, 0.5953, 0.8881], ["O", 0.4619, 0.7221, 0.7819], ["Zr", 0.6497, 0.9481, 0.9756], ["La", 0.1816, 0.9509, 0.253], ["O", 0.4162, 0.6127, 0.2856], ["La", 0.7607, 0.4542, 0.6001], ["La", 0.3649, 0.8923, 0.8393], ["La", 0.2025, 0.2131, 0.761], ["O", 0.173, 0.4098, 0.1352], ["La", 0.3082, 0.7016, 0.4322], ["O", 0.5993, 0.0739, 0.0939], ["O", 0.3832, 0.845, 0.603], ["La", 0.5449, 0.462, 0.2466], ["Zr", 0.1265, 0.781, 0.0026], ["O", 0.0462, 0.1654, 0.8915], ["O", 0.9442, 0.0256, 0.6463], ["O", 0.8976, 0.5191, 0.4695], ["La", 0.3692, 0.0345, 0.5238], ["O", 0.4277, 0.6023, 0.5701], ["O", 0.1908, 0.7288, 0.178], ["La", 0.7738, 0.9234, 0.5327], ["O", 0.6368, 0.3014, 0.7265], ["La", 0.4581, 0.3927, 0.6158], ["O", 0.3783, 0.8862, 0.2842], ["O", 0.1736, 0.4369, 0.8179], ["Zr", 0.8676, 0.9765, 0.2174], ["Zr", 0.1161, 0.5666, 0.1927], ["O", 0.7318, 0.0865, 0.8598], ["La", 0.8316, 0.7159, 0.7648], ["La", 0.0578, 0.2116, 0.099], ["O", 0.9997, 0.8869, 0.0941], ["La", 0.8253, 0.692, 0.1062], ["O", 0.6981, 0.2855, 0.2546], ["La", 0.2598, 0.301, 0.3282], ["O", 0.8331, 0.3194, 0.8732], ["O", 0.9195, 0.518, 0.7136], ["Zr", 0.5842, 0.1378, 0.739], ["La", 0.9888, 0.701, 0.4218], ["O", 0.158, 0.5639, 0.3647], ["La", 0.9693, 0.46, 0.9016], ["O", 0.7188, 0.5461, 0.2036], ["O", 0.6769, 0.8389, 0.6914], ["O", 0.2715, 0.6923, 0.9388], ["O", 0.8802, 0.8453, 0.3344], ["O", 0.9529, 0.5953, 0.2417], ["O", 0.2586, 0.9161, 0.0268], ["O", 0.3117, 0.228, 0.932], ["O", 0.1569, 0.6597, 0.5974], ["O", 0.5135, 0.1133, 0.3871], ["O", 0.2362, 0.012, 0.7138], ["La", 0.575, 0.9409, 0.2874], ["La", 0.8633, 0.4119, 0.2948], ["O", 0.7925, 0.848, 0.9253], ["La", 0.741, 0.2448, 0.0358], ["O", 0.2136, 0.1179, 0.4311], ["O", 0.915, 0.7844, 0.5923], ["O", 0.4204, 0.3139, 0.1549], ["O", 0.5056, 0.0306, 0.8718], ["O", 0.2321, 0.1441, 0.1872], ["O", 0.868, 0.095, 0.072], ["O", 0.4266, 0.1776, 0.666], ["La", 0.0846, 0.4548, 0.559], ["O", 0.2765, 0.3706, 0.531], ["O", 0.7238, 0.8831, 0.1458], ["O", 0.7573, 0.0525, 0.3468], ["O", 0.059, 0.3223, 0.364], ["O", 0.6685, 0.0973, 0.5927], ["O", 0.7912, 0.5924, 0.9318], ["O", 0.4799, 0.5487, 0.0556], ["O", 0.6565, 0.6045, 0.6796], ["O", 0.5324, 0.8178, 0.9919], ["La", 0.011, 0.1512, 0.4595], ["La", 0.9388, 0.9906, 0.9038], ["O", 0.0539, 0.8218, 0.8425], ["O", 0.9119, 0.349, 0.1025], ["O", 0.036, 0.6269, 0.0277], ["La", 0.1032, 0.8749, 0.6381], ["La", 0.2828, 0.6046, 0.7485], ["La", 0.3972, 0.1235, 0.0724], ["Zr", 0.6665, 0.2084, 0.412], ["La", 0.3952, 0.7307, 0.1216], ["O", 0.4333, 0.471, 0.8102], ["O", 0.0401, 0.2693, 0.636], ["O", 0.148, 0.8552, 0.4347], ["O", 0.5958, 0.3711, 0.4595], ["La", 0.8611, 0.2045, 0.7154], ["O", 0.8217, 0.2663, 0.4927], ["O", 0.5943, 0.831, 0.4629], ["Zr", 0.5405, 0.7439, 0.6181], ["La", 0.3277, 0.4192, 0.9888], ["O", 0.0081, 0.076, 0.2665]]}, "structure_after_r2scan": {"lattice_angstrom": [[11.571, 0.086, 0.107], [0.086, 11.544, 0.079], [0.107, 0.079, 11.218]], "sites_fractional": [["La", 0.5813, 0.5999, 0.8872], ["O", 0.4623, 0.728, 0.783], ["Zr", 0.6527, 0.9486, 0.974], ["La", 0.1829, 0.9457, 0.2462], ["O", 0.4089, 0.605, 0.2836], ["La", 0.7698, 0.4508, 0.6225], ["La", 0.3648, 0.8979, 0.8378], ["La", 0.2005, 0.215, 0.7599], ["O", 0.168, 0.4134, 0.1242], ["La", 0.3039, 0.6979, 0.4301], ["O", 0.599, 0.0737, 0.0927], ["O", 0.3841, 0.8459, 0.5975], ["La", 0.5446, 0.4611, 0.2473], ["Zr", 0.1251, 0.7768, 0.0029], ["O", 0.0509, 0.1722, 0.9007], ["O", 0.9473, 0.0252, 0.65], ["O", 0.9004, 0.5119, 0.4787], ["La", 0.3699, 0.0365, 0.5218], ["O", 0.4292, 0.6056, 0.5697], ["O", 0.1871, 0.722, 0.1819], ["La", 0.7726, 0.9221, 0.532], ["O", 0.627, 0.3016, 0.7279], ["La", 0.458, 0.3936, 0.6142], ["O", 0.3803, 0.88, 0.2797], ["O", 0.1724, 0.4384, 0.8019], ["Zr", 0.8692, 0.9728, 0.2205], ["Zr", 0.1116, 0.5639, 0.1931], ["O", 0.7318, 0.0916, 0.8612], ["La", 0.8348, 0.7205, 0.7691], ["La", 0.0534, 0.2144, 0.114], ["O", 0.0042, 0.8862, 0.0949], ["La", 0.8207, 0.6915, 0.112], ["O", 0.6961, 0.2859, 0.2493], ["La", 0.2564, 0.3048, 0.327], ["O", 0.8287, 0.3303, 0.8545], ["O", 0.9253, 0.5323, 0.7215], ["Zr", 0.5798, 0.1401, 0.7386], ["La", 0.9856, 0.6967, 0.4246], ["O", 0.1541, 0.5535, 0.3669], ["La", 0.971, 0.456, 0.9056], ["O", 0.7152, 0.551, 0.2149], ["O", 0.6735, 0.8356, 0.6923], ["O", 0.2705, 0.6827, 0.9445], ["O", 0.8745, 0.8377, 0.3355], ["O", 0.9494, 0.592, 0.2445], ["O", 0.2577, 0.9063, 0.0262], ["O", 0.3244, 0.2333, 0.9238], ["O", 0.1593, 0.6628, 0.5996], ["O", 0.517, 0.1103, 0.3847], ["O", 0.2363, 0.0139, 0.7157], ["La", 0.5753, 0.9395, 0.284], ["La", 0.8563, 0.4134, 0.2994], ["O", 0.8003, 0.8577, 0.9229], ["La", 0.7439, 0.2428, 0.0335], ["O", 0.2117, 0.123, 0.4413], ["O", 0.9186, 0.7903, 0.5935], ["O", 0.4134, 0.3156, 0.1604], ["O", 0.5083, 0.0264, 0.8703], ["O", 0.2338, 0.1413, 0.1879], ["O", 0.8717, 0.0965, 0.0768], ["O", 0.4276, 0.1767, 0.661], ["La", 0.0883, 0.4613, 0.5758], ["O", 0.2756, 0.3705, 0.5306], ["O", 0.7286, 0.8869, 0.1451], ["O", 0.7584, 0.051, 0.3463], ["O", 0.0524, 0.3085, 0.3322], ["O", 0.6712, 0.0991, 0.5932], ["O", 0.7857, 0.597, 0.9358], ["O", 0.4839, 0.5424, 0.0545], ["O", 0.6582, 0.6035, 0.6742], ["O", 0.5415, 0.8165, 0.001], ["La", 0.0124, 0.1548, 0.4585], ["La", 0.9479, 0.9954, 0.9069], ["O", 0.0613, 0.826, 0.8415], ["O", 0.9051, 0.3513, 0.0972], ["O", 0.0319, 0.628, 0.0262], ["La", 0.1045, 0.879, 0.6343], ["La", 0.288, 0.6104, 0.7492], ["La", 0.4003, 0.1303, 0.0746], ["Zr", 0.6655, 0.2067, 0.4103], ["La", 0.393, 0.7277, 0.1186], ["O", 0.4353, 0.4769, 0.8089], ["O", 0.033, 0.2741, 0.6367], ["O", 0.1435, 0.8497, 0.4288], ["O", 0.5916, 0.3664, 0.4569], ["La", 0.8538, 0.1973, 0.7101], ["O", 0.8183, 0.2645, 0.4884], ["O", 0.601, 0.8287, 0.46], ["Zr", 0.5416, 0.7437, 0.6138], ["La", 0.3306, 0.4205, 0.987], ["O", 0.0098, 0.0637, 0.2723]]}, "run_times": ["r²SCAN and HSE06 on the channel in our DFT code, 2 runs (3 to 12 atoms): 17 to 235 s each on 16 vCPUs (AMD EPYC, Intel Xeon).", "melt, quench and vibrations of the glass with PET-MAD, 6 runs (91 atoms): 1,679 to 1,784 s each on 4 vCPUs (AMD EPYC).", "r²SCAN relaxation of the glass in our DFT code, 6 runs (91 atoms): 136 to 759 s each on 16 vCPUs (AMD EPYC, Intel Xeon).", "levels of the glass in our DFT code, once with HSE06 and twice with dielectric-dependent PBE0, 6 runs (91 atoms): 269 to 463 s each on 16 vCPUs (AMD EPYC, Intel Xeon).", "melt and quench of the film with PET-MAD, 16 runs (142 atoms): 1,518 to 3,290 s each on 4 vCPUs (AMD EPYC).", "relaxation of the sheet on the film with PET-MAD and D3, 16 runs (178 atoms): 499 to 739 s each on 4 vCPUs (AMD EPYC).", "r²SCAN+rVV10 relaxation of the stack in our DFT code, 16 runs (178 atoms): 115 to 653 s each on 16 vCPUs (AMD EPYC, Intel Xeon)."]}